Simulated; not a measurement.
{"formula": "AcMgPbI", "space_group": "R-3m", "property": "effective masses", "method": {"name": "r²SCAN+rVV10 without spin–orbit coupling or phonons, as the bare bands' conductivity masses, averaged over each edge's carriers at 300 K", "program": "The DFT code and BoltzTraP2 26.3.1", "known_error": "Without spin–orbit coupling, masses in compounds of Tl, Pb, Bi, Po or At can be far off, and in our tests on two lead chalcogenides were about four times the measured ones or more."}, "notes": ["A carrier's mass is the harmonic mean over directions.", "The distance to the next band is the least at one k-point, among the states within 0.1 eV of the edge.", "Spin–orbit coupling on its heavy atoms can change the masses markedly.", "Spin–orbit coupling splits a degenerate valence top, and can make the holes' density-of-states mass lighter.", "Coordinates of k are in the reciprocal axes of the conventional cell.", "The remaining notes are on the crystal's structure and ground state.", "Without spin–orbit coupling, the gap in r²SCAN+rVV10 of a compound of Pb, Bi or Po can be far wider than the real one, as it is in PbTe and Bi₂Te₃.", "With spin–orbit coupling a gap in r²SCAN+rVV10 is usually too narrow, so it needn't be nearer the real one than the gap without."], "structure": {"cell": {"a": 4.828, "c": 44.519}, "sites": [["Ac", "6c", 0, 0, 0.0845], ["Mg", "6c", 0, 0, 0.311], ["Pb", "6c", 0, 0, 0.3775], ["I", "6c", 0, 0, 0.2032]], "relaxed_in": "r²SCAN+rVV10", "starting_structure": "a calculated one from the Alexandria database"}, "values": {"electron_mass_mₑ": 0.49, "electron_masses_by_direction_mₑ": {"in the ab plane": 0.46, "along c": 0.54}, "electron_density_of_states_mass_mₑ": 1.2, "effective_density_of_conduction_states_at_300_K_per_cm3": 3.2e+19, "conduction_bottom_at": "zone-boundary point k = (0.5, 0, 0.5)", "distance_to_the_next_conduction_band_eV": 0.21, "hole_mass_mₑ": 1.5, "hole_masses_by_direction_mₑ": {"in the ab plane": 1.0, "along c": 11}, "hole_density_of_states_mass_mₑ": 2.5, "effective_density_of_valence_states_at_300_K_per_cm3": 1e+20, "valence_top_at": "Γ", "distance_to_the_next_valence_band_eV": 0.0}, "ground_state": {"method": "r²SCAN+rVV10", "program": "dft", "energy_above_hull_meV_per_atom": 24, "magnetic_order": "none"}, "notes_on_the_results": {"notes": ["Two bands meet at the valence top, to within 5 meV."]}, "run_times": {"this_property": ["r²SCAN+rVV10 single point with band energies (8 atoms, 100 k-points, bands at 24 k-points): 38 s on 4 vCPUs (Intel Xeon).", "r²SCAN+rVV10 single point with band energies, 5 runs (8 atoms, 100 k-points): from 14 s (bands at 152 k-points) to 40 s (bands at 320 k-points) on 16 vCPUs, summing to 2.3 min.", "BoltzTraP2, band interpolation and Boltzmann transport (8 atoms, 6 bands, 643 irreducible k-points): 14 s on 4 vCPUs (AMD EPYC).", "Together these used 40 vCPU-minutes."]}}